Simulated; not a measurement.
{"formula": "SrBi2Al2O7", "space_group": "R32", "property": "infrared spectrum", "method": {"name": "r²SCAN, from the harmonic vibrations at Γ and the Born charges", "program": "dft", "known_error": "In our tests of r²SCAN on 200 measured infrared and Raman lines of 41 crystals, half of the frequencies were within 1.6% and nine in ten within 7%, soft ones worst, but no intensity was compared with a measurement."}, "notes": ["By symmetry, the optical modes are 5A1, seen in Raman spectra alone; 6A2, seen in infrared spectra alone; and 11E, seen in both Raman and infrared spectra.", "Only a few kinds of bond are examined in naming a mode's motion, so it may also stretch others.", "The lines are at their harmonic, transverse frequencies. Stability away from Γ wasn't calculated. Intensities are areas, averaged over directions and for a mole of the formula as it's written. A relative one has the largest as 100, and is null where symmetry forbids the line. Brackets give the direction of the field that is absorbed. Only the main shares of the kinetic energy are given.", "The values leave out spin–orbit coupling.", "The remaining notes are on the crystal's structure and ground state.", "With spin–orbit coupling a gap in r²SCAN is usually too narrow, so it needn't be nearer the real one than the gap without."], "structure": {"cell": {"a": 5.433, "c": 23.368}, "sites": [["Sr", "3a", 0, 0, 0], ["Bi", "6c", 0, 0, 0.2178], ["Al", "6c", 0, 0, 0.4254], ["O", "3b", 0, 0, 0.5], ["O", "18f", 0.0094, 0.3777, 0.0681]], "relaxed_in": "r²SCAN", "starting_structure": "a calculated one from the Open Quantum Materials Database"}, "values": {"infrared_active_lines": 17, "strongest_line_cm-1": 717, "its_intensity_km_per_mol": 1736, "total_intensity_km_per_mol": 7253, "highest_polar_longitudinal_frequency_cm-1": 948, "lines": [{"frequency_cm-1": 36, "symmetry": "E (⊥ c)", "relative_intensity": 3, "raman_active": true, "kinetic_energy": "Bi 48%, O 44%"}, {"frequency_cm-1": 69, "symmetry": "E (⊥ c)", "relative_intensity": 3, "raman_active": true, "kinetic_energy": "O 47%, Bi 46%"}, {"frequency_cm-1": 95, "symmetry": "A1", "relative_intensity": null, "raman_active": true, "kinetic_energy": "Bi 94%"}, {"frequency_cm-1": 126, "symmetry": "E (⊥ c)", "relative_intensity": 12, "raman_active": true, "kinetic_energy": "Sr 81%"}, {"frequency_cm-1": 155, "symmetry": "A2 (∥ c)", "relative_intensity": 10, "raman_active": false, "kinetic_energy": "Sr 82%"}, {"frequency_cm-1": 175, "symmetry": "A2 (∥ c)", "relative_intensity": 2, "raman_active": false, "kinetic_energy": "O 48%, Al 26%, Bi 24%"}, {"frequency_cm-1": 205, "symmetry": "E (⊥ c)", "relative_intensity": 15, "raman_active": true, "kinetic_energy": "O 79%", "motion": "bends Al₂O₇ groups"}, {"frequency_cm-1": 235, "symmetry": "E (⊥ c)", "relative_intensity": 0, "raman_active": true, "kinetic_energy": "O 88%", "motion": "bends Al₂O₇ groups"}, {"frequency_cm-1": 243, "symmetry": "A1", "relative_intensity": null, "raman_active": true, "kinetic_energy": "O 98%", "motion": "bends Al₂O₇ groups"}, {"frequency_cm-1": 259, "symmetry": "A2 (∥ c)", "relative_intensity": 0, "raman_active": false, "kinetic_energy": "O 66%, Al 30%"}, {"frequency_cm-1": 346, "symmetry": "E (⊥ c)", "relative_intensity": 15, "raman_active": true, "kinetic_energy": "O 55%, Al 39%", "motion": "bends Al₂O₇ groups"}, {"frequency_cm-1": 382, "symmetry": "E (⊥ c)", "relative_intensity": 16, "raman_active": true, "kinetic_energy": "O 67%, Al 31%", "motion": "bends Al₂O₇ groups"}, {"frequency_cm-1": 421, "symmetry": "A1", "relative_intensity": null, "raman_active": true, "kinetic_energy": "Al 56%, O 43%", "motion": "stretches Al–O symmetrically"}, {"frequency_cm-1": 518, "symmetry": "E (⊥ c)", "relative_intensity": 33, "raman_active": true, "kinetic_energy": "O 87%", "motion": "bends Al₂O₇ groups"}, {"frequency_cm-1": 528, "symmetry": "E (⊥ c)", "relative_intensity": 53, "raman_active": true, "kinetic_energy": "O 89%", "motion": "bends Al₂O₇ groups"}, {"frequency_cm-1": 535, "symmetry": "A2 (∥ c)", "relative_intensity": 57, "raman_active": false, "kinetic_energy": "O 83%"}, {"frequency_cm-1": 639, "symmetry": "A1", "relative_intensity": null, "raman_active": true, "kinetic_energy": "O 72%, Al 24%", "motion": "bends Al₂O₇ groups"}, {"frequency_cm-1": 707, "symmetry": "A2 (∥ c)", "relative_intensity": 0, "raman_active": false, "kinetic_energy": "O 94%", "motion": "stretches Al–O symmetrically"}, {"frequency_cm-1": 716, "symmetry": "E (⊥ c)", "relative_intensity": 73, "raman_active": true, "kinetic_energy": "O 59%, Al 41%", "motion": "stretches Al–O antisymmetrically"}, {"frequency_cm-1": 717, "symmetry": "E (⊥ c)", "relative_intensity": 100, "raman_active": true, "kinetic_energy": "O 59%, Al 41%", "motion": "stretches Al–O antisymmetrically"}, {"frequency_cm-1": 723, "symmetry": "A1", "relative_intensity": null, "raman_active": true, "kinetic_energy": "O 82%, Al 18%", "motion": "stretches Al–O symmetrically"}, {"frequency_cm-1": 926, "symmetry": "A2 (∥ c)", "relative_intensity": 25, "raman_active": false, "kinetic_energy": "O 82%, Al 18%", "motion": "stretches Al–O antisymmetrically"}]}, "ground_state": {"method": "r²SCAN", "program": "dft", "energy_above_hull_meV_per_atom": 63, "magnetic_order": "none"}, "notes_on_the_results": {"notes": ["The Born charges, as means over directions and each element's atoms, are 2.69 for Sr, 2.82 for Bi, 2.53 for Al and −1.91 for O. A line's dipole needn't follow from the mean Born charges, since their principal values run from 2.08 to 3.19 for Bi, from 1.95 to 2.83 for Al and from −2.88 to −1.10 for O.", "The remaining notes are on the crystal's structure and ground state.", "Without spin–orbit coupling, a wide gap in r²SCAN of an oxide of Bi is typically within about 10% of the measured edge of absorption."]}, "run_times": {"this_property": ["r²SCAN DFPT Γ-point phonons, permittivity and Born charges with their ground state (12 atoms, 49 k-points, further k-points of its own for the field's response): 17 s on 16 vCPUs (AMD EPYC)."]}}